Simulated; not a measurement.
{"formula": "CeY4N5", "space_group": "I4/m", "property": "phonon spectrum", "method": {"name": "harmonic phonons by finite displacements in r²SCAN", "program": "The DFT code for the forces and phonopy 4.13 for the interpolation, with our own scripts for the force constants and sums", "known_error": "In our tests on crystals that r²SCAN makes magnetic metals, the highest optical frequency at Γ, without any longitudinal shift, was typically 4% from the measured one and at worst 19% (12 crystals), but it gave a stable ferromagnet (hcp Co) a large imaginary mode in two programs."}, "notes": ["The force constants are from frozen waves at 4 distinct wavevectors, on a superlattice that is at least 9 Å across.", "The electrons are smeared by 0.15 eV, which weakens any anomaly that comes from the Fermi surface.", "On a superlattice under 10 Å across the displacements may be off by 5% or more, since it has few of the long waves on which they rest.", "The sums over the modes are given whether or not the crystal survives to each temperature, and leave out anharmonicity, thermal expansion, the electrons' part and the spins' part.", "The k-points can move a metal's low modes far: in our tests a denser mesh raised one by half in one metal, and made a large imaginary one real in another.", "The spectrum is that of this magnetic state, and weak moments that the real metal lacks could hide an instability.", "An instability that the Fermi surface causes between the calculated wavevectors could be missed, as could a weak one to a uniform strain.", "The Debye temperature is that of a Debye spectrum with the same mean frequency, and can lie far from the usual one, which rests on the sound waves.", "The dispersion's lines are in the reciprocal axes of the conventional cell, and run from Γ up to the wave that doubles the primitive cell. A point with * is interpolated, which is least sure for the lowest branches, and can make a real mode imaginary. On a superlattice under 10 Å across, a low mode with * can be off by half or more, as one was in our test of HfVGe.", "Wavevectors q are in the reciprocal axes of the conventional cell. After ≡ comes the shortest equivalent one.", "The remaining notes are on the crystal's structure and ground state.", "r²SCAN leaves the 4f electron of trivalent Ce at the Fermi level, which can make an insulator a metal. A partly filled 4f shell has several states in r²SCAN, and a calculation can end in one that is up to 0.1 eV per atom above the lowest."], "caution": "The crystal's structure or ground state is in some doubt; see the notes after the results.", "values": {"has_imaginary_modes": false, "highest_frequency_cm-1": 526, "optical_frequencies_at_gamma_cm-1": [159, 159, 167, 171, 178, 190, 190, 192, 223, 224, 224, 228, 288, 288, 289, 327, 362, 362, 370, 371, 371, 385, 391, 436, 446, 446, 453], "frequencies_at_zone_boundary_cm-1": {"q = (1/2, 1/2, 0)": [99, 109, 109, 124, 149, 166, 170, 172, 179, 180, 199, 208, 218, 220, 223, 304, 308, 316, 322, 323, 326, 349, 362, 374, 377, 399, 425, 444, 450, 467], "q = (1/2, 0, 1/2)": [114, 125, 130, 130, 141, 151, 151, 155, 179, 189, 216, 222, 238, 242, 285, 317, 336, 338, 359, 360, 363, 366, 371, 374, 377, 380, 478, 481, 494, 526], "q = (0, 0, 1) ≡ (1, 0, 0)": [127, 127, 128, 146, 148, 155, 157, 157, 171, 171, 207, 207, 208, 214, 219, 314, 318, 318, 323, 323, 324, 333, 337, 342, 342, 414, 431, 473, 473, 492]}, "dispersion_cm-1": {"(ζ, 0, 0)": {"ζ = 0": [0, 0, 0, 159, 159, 167, 171, 178, 190, 190, 192, 223, 224, 224, 228, 288, 288, 289, 327, 362, 362, 370, 371, 371, 385, 391, 436, 446, 446, 453], "ζ = 1/2*": [82, 86, 126, 134, 150, 150, 171, 172, 184, 184, 200, 209, 212, 216, 235, 296, 298, 316, 325, 337, 345, 347, 349, 366, 391, 410, 410, 422, 459, 487], "ζ = 1": [127, 127, 128, 146, 148, 155, 157, 157, 171, 171, 207, 207, 208, 214, 219, 314, 318, 318, 323, 323, 324, 333, 337, 342, 342, 414, 431, 473, 473, 492]}, "(ζ, ζ, 0)": {"ζ = 0": [0, 0, 0, 159, 159, 167, 171, 178, 190, 190, 192, 223, 224, 224, 228, 288, 288, 289, 327, 362, 362, 370, 371, 371, 385, 391, 436, 446, 446, 453], "ζ = 1/4*": [60, 64, 98, 136, 149, 154, 176, 176, 195, 195, 201, 203, 216, 221, 232, 293, 296, 318, 319, 336, 355, 359, 365, 370, 382, 391, 424, 426, 457, 472], "ζ = 1/2": [99, 109, 109, 124, 149, 166, 170, 172, 179, 180, 199, 208, 218, 220, 223, 304, 308, 316, 322, 323, 326, 349, 362, 374, 377, 399, 425, 444, 450, 467]}, "(0, 0, ζ)": {"ζ = 0": [0, 0, 0, 159, 159, 167, 171, 178, 190, 190, 192, 223, 224, 224, 228, 288, 288, 289, 327, 362, 362, 370, 371, 371, 385, 391, 436, 446, 446, 453], "ζ = 1/2*": [117, 117, 132, 141, 141, 146, 161, 161, 167, 172, 178, 257, 258, 259, 259, 305, 305, 359, 361, 361, 366, 372, 372, 374, 375, 385, 481, 499, 499, 513], "ζ = 1": [127, 127, 128, 146, 148, 155, 157, 157, 171, 171, 207, 207, 208, 214, 219, 314, 318, 318, 323, 323, 324, 333, 337, 342, 342, 414, 431, 473, 473, 492]}}, "density_of_states": {"bin_width_cm-1": 40, "percent_of_modes": [0, 1, 5, 15, 13, 10, 4, 6, 16, 15, 3, 6, 5, 0]}, "mean_frequency_cm-1": 278, "mean_frequency_by_element_cm-1": {"Ce": 156, "Y": 182, "N": 378}, "debye_temperature_of_the_mean_frequency_K": 533, "widest_gap_cm-1": 0, "zero_point_energy_meV_per_atom": 51.6, "vibrational_free_energy_meV_per_atom": {"50 K": 52, "100 K": 50, "200 K": 40, "298 K": 21, "600 K": -76, "1000 K": -262}, "vibrational_entropy_J_per_K_mol_atoms": {"50 K": 1.0, "100 K": 5.0, "200 K": 14.5, "298 K": 22.3, "600 K": 38.3, "1000 K": 50.7}, "isochoric_heat_capacity_J_per_K_mol_atoms": {"50 K": 2.8, "100 K": 9.4, "200 K": 17.8, "298 K": 21.2, "600 K": 23.9, "1000 K": 24.6}, "isochoric_specific_heat_at_298_K_J_per_g_K": 0.374, "mean_on_site_force_constant_N_per_m": {"Ce": 226, "Y": 190, "N": 122}, "rms_displacement_along_one_axis_at_298_K_Å": {"Ce": 0.057, "Y": 0.06, "N": 0.073}, "rms_displacement_along_one_axis_at_0_K_Å": {"Ce": 0.03, "Y": 0.034, "N": 0.058}, "rms_displacement_by_axis_at_298_K_Å": {"Ce": {"c": 0.057, "perpendicular to c": 0.057}, "Y": {"c": 0.06, "perpendicular to c": 0.06}, "N": {"c": 0.073, "perpendicular to c": 0.073}}}, "structure": {"cell": {"a": 7.793, "c": 4.927}, "sites": [["Ce", "2a", 0, 0, 0], ["Y", "8h", 0.1982, 0.4, 0], ["N", "2b", 0, 0, 0.5], ["N", "8h", 0.0988, 0.6996, 0]], "relaxed_in": "r²SCAN", "starting_structure": "a calculated one from the Alexandria database"}, "ground_state": {"method": "r²SCAN", "program": "dft", "energy_above_hull_meV_per_atom": 9, "magnetic_order": "ferromagnetic", "kind_of_order_is_decided_in_this_method": false}, "notes_on_the_results": {"notes": ["The zone's boundary is listed only where a wave doubles the cell. The softest mode there has 53% of its kinetic energy on Ce and 44% on Y, and moves the atoms mostly perpendicular to c. Ce moves furthest.", "The spectrum has no gap wider than 6 cm⁻¹.", "The forces are those of its calculated ferromagnetic order at 0 K.", "The remaining notes are on the crystal's structure and ground state.", "The magnetic order is undecided, since the lowest states are too close to rank with confidence. DFT often gives a metal weak moments that the real one lacks, so this one's may not be real."]}, "run_times": {"this_property": ["r²SCAN single point, 46 runs (spin-polarised): from 27 s (10 atoms, 384 k-points) to 6.7 min (20 atoms, 192 k-points) on 16 vCPUs, summing to 3.0 h.", "phonopy, phonon spectrum and thermal properties from given force constants (10 atoms): 2 s on 4 vCPUs (Intel Xeon).", "phonopy, phonon density of states from given force constants (10 atoms): 2 s on 4 vCPUs (Intel Xeon).", "phonopy, phonon dispersion from given force constants (10 atoms): 1 s on 4 vCPUs (Intel Xeon).", "Together these used 49 vCPU-hours."]}}